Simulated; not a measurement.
{"formula": "LiZn(CO3)(OH)", "space_group": "Pmn2_1", "property": "infrared spectrum", "method": {"name": "r²SCAN, from the harmonic vibrations at Γ and the Born charges", "program": "dft", "known_error": "In our tests of r²SCAN on 200 measured infrared and Raman lines of 41 crystals, half of the frequencies were within 1.6% and nine in ten within 7%, soft ones worst, but no intensity was compared with a measurement."}, "notes": ["By symmetry, the optical modes are 8A2, seen in Raman spectra alone; and 15A1 + 7B1 + 15B2, seen in both Raman and infrared spectra.", "Only a few kinds of bond are examined in naming a mode's motion, so it may also stretch others.", "The lines are at their harmonic, transverse frequencies. Stability away from Γ wasn't calculated. Intensities are areas, averaged over directions and for a mole of the formula as it's written. A relative one has the largest as 100, and is null where symmetry forbids the line. Brackets give the direction of the field that is absorbed. Only the main shares of the kinetic energy are given.", "Harmonic stretches of bonds to H lie several per cent above the real ones.", "The remaining notes are on the crystal's structure and ground state.", "The gap in r²SCAN is typically 20 to 30% too narrow, by our tests."], "caution": "Some of these results are doubtful; see the notes after them.", "structure": {"cell": {"a": 3.305, "b": 5.292, "c": 9.531}, "sites": [["Li", "2a", 0, 0.1668, 0], ["Zn", "2a", 0, 0.4295, 0.338], ["H", "2a", 0, 0.6283, 0.029], ["C", "2a", 0, 0.9413, 0.2715], ["O", "2a", 0, 0.1485, 0.1996], ["O", "2a", 0, 0.5258, 0.9436], ["O", "2a", 0, 0.728, 0.2079], ["O", "2a", 0, 0.9549, 0.4061]], "relaxed_in": "r²SCAN", "starting_structure": "a calculated one from the Open Quantum Materials Database"}, "values": {"infrared_active_lines": 37, "strongest_line_cm-1": 1466, "its_intensity_km_per_mol": 1438, "total_intensity_km_per_mol": 5277, "highest_polar_longitudinal_frequency_cm-1": 3512, "lines": [{"frequency_cm-1": 34, "symmetry": "A2", "relative_intensity": null, "raman_active": true, "kinetic_energy": "Zn 57%, O 33%"}, {"frequency_cm-1": 55, "symmetry": "A1 (∥ c)", "relative_intensity": 0, "raman_active": true, "kinetic_energy": "Zn 63%, O 29%"}, {"frequency_cm-1": 100, "symmetry": "A2", "relative_intensity": null, "raman_active": true, "kinetic_energy": "O 87%"}, {"frequency_cm-1": 105, "symmetry": "B1 (∥ a)", "relative_intensity": 2, "raman_active": true, "kinetic_energy": "O 66%, Zn 27%"}, {"frequency_cm-1": 126, "symmetry": "B1 (∥ a)", "relative_intensity": 0, "raman_active": true, "kinetic_energy": "O 95%", "motion": "turns CO₃ groups"}, {"frequency_cm-1": 127, "symmetry": "A2", "relative_intensity": null, "raman_active": true, "kinetic_energy": "O 94%", "motion": "turns CO₃ groups"}, {"frequency_cm-1": 127, "symmetry": "B2 (∥ b)", "relative_intensity": 2, "raman_active": true, "kinetic_energy": "Zn 70%, O 26%"}, {"frequency_cm-1": 144, "symmetry": "A1 (∥ c)", "relative_intensity": 0, "raman_active": true, "kinetic_energy": "O 70%"}, {"frequency_cm-1": 146, "symmetry": "A2", "relative_intensity": null, "raman_active": true, "kinetic_energy": "O 59%, Zn 21%"}, {"frequency_cm-1": 155, "symmetry": "B1 (∥ a)", "relative_intensity": 0, "raman_active": true, "kinetic_energy": "O 71%, Li 15%", "motion": "turns CO₃ groups"}, {"frequency_cm-1": 156, "symmetry": "B2 (∥ b)", "relative_intensity": 5, "raman_active": true, "kinetic_energy": "O 52%, Zn 42%"}, {"frequency_cm-1": 216, "symmetry": "A1 (∥ c)", "relative_intensity": 4, "raman_active": true, "kinetic_energy": "O 43%, Zn 42%"}, {"frequency_cm-1": 241, "symmetry": "B2 (∥ b)", "relative_intensity": 0, "raman_active": true, "kinetic_energy": "O 65%, C 18%", "motion": "shifts CO₃ groups"}, {"frequency_cm-1": 260, "symmetry": "A1 (∥ c)", "relative_intensity": 0, "raman_active": true, "kinetic_energy": "O 70%, Li 21%", "motion": "shifts OH groups"}, {"frequency_cm-1": 293, "symmetry": "B2 (∥ b)", "relative_intensity": 1, "raman_active": true, "kinetic_energy": "O 77%"}, {"frequency_cm-1": 356, "symmetry": "A1 (∥ c)", "relative_intensity": 0, "raman_active": true, "kinetic_energy": "O 68%, Zn 21%", "motion": "stretches Zn–O"}, {"frequency_cm-1": 359, "symmetry": "B2 (∥ b)", "relative_intensity": 8, "raman_active": true, "kinetic_energy": "O 73%, Zn 19%", "motion": "stretches Zn–O"}, {"frequency_cm-1": 370, "symmetry": "B1 (∥ a)", "relative_intensity": 10, "raman_active": true, "kinetic_energy": "Li 78%, O 19%"}, {"frequency_cm-1": 373, "symmetry": "A2", "relative_intensity": null, "raman_active": true, "kinetic_energy": "Li 77%, O 21%"}, {"frequency_cm-1": 393, "symmetry": "B2 (∥ b)", "relative_intensity": 13, "raman_active": true, "kinetic_energy": "O 53%, Li 43%"}, {"frequency_cm-1": 402, "symmetry": "A1 (∥ c)", "relative_intensity": 0, "raman_active": true, "kinetic_energy": "O 58%, Li 38%"}, {"frequency_cm-1": 440, "symmetry": "A1 (∥ c)", "relative_intensity": 0, "raman_active": true, "kinetic_energy": "O 58%, Li 29%"}, {"frequency_cm-1": 448, "symmetry": "B2 (∥ b)", "relative_intensity": 2, "raman_active": true, "kinetic_energy": "O 53%, Li 29%"}, {"frequency_cm-1": 474, "symmetry": "B1 (∥ a)", "relative_intensity": 12, "raman_active": true, "kinetic_energy": "O 80%, Zn 16%", "motion": "shifts OH groups"}, {"frequency_cm-1": 474, "symmetry": "A2", "relative_intensity": null, "raman_active": true, "kinetic_energy": "O 80%, Zn 16%", "motion": "shifts OH groups"}, {"frequency_cm-1": 508, "symmetry": "A1 (∥ c)", "relative_intensity": 19, "raman_active": true, "kinetic_energy": "Li 82%, O 16%"}, {"frequency_cm-1": 524, "symmetry": "B2 (∥ b)", "relative_intensity": 0, "raman_active": true, "kinetic_energy": "Li 86%"}, {"frequency_cm-1": 719, "symmetry": "B2 (∥ b)", "relative_intensity": 0, "raman_active": true, "kinetic_energy": "O 92%", "motion": "bends CO₃ groups"}, {"frequency_cm-1": 722, "symmetry": "A1 (∥ c)", "relative_intensity": 0, "raman_active": true, "kinetic_energy": "O 90%", "motion": "bends CO₃ groups"}, {"frequency_cm-1": 763, "symmetry": "A1 (∥ c)", "relative_intensity": 0, "raman_active": true, "kinetic_energy": "O 93%", "motion": "bends CO₃ groups"}, {"frequency_cm-1": 765, "symmetry": "B2 (∥ b)", "relative_intensity": 0, "raman_active": true, "kinetic_energy": "O 89%", "motion": "bends CO₃ groups"}, {"frequency_cm-1": 833, "symmetry": "A2", "relative_intensity": null, "raman_active": true, "kinetic_energy": "C 79%, O 21%", "motion": "bends CO₃ groups"}, {"frequency_cm-1": 834, "symmetry": "B1 (∥ a)", "relative_intensity": 4, "raman_active": true, "kinetic_energy": "C 79%, O 21%", "motion": "bends CO₃ groups"}, {"frequency_cm-1": 905, "symmetry": "A1 (∥ c)", "relative_intensity": 16, "raman_active": true, "kinetic_energy": "H 92%", "motion": "turns OH groups"}, {"frequency_cm-1": 931, "symmetry": "B2 (∥ b)", "relative_intensity": 4, "raman_active": true, "kinetic_energy": "H 89%", "motion": "turns OH groups"}, {"frequency_cm-1": 1003, "symmetry": "B1 (∥ a)", "relative_intensity": 8, "raman_active": true, "kinetic_energy": "H 95%", "motion": "turns OH groups"}, {"frequency_cm-1": 1003, "symmetry": "A2", "relative_intensity": null, "raman_active": true, "kinetic_energy": "H 95%", "motion": "turns OH groups"}, {"frequency_cm-1": 1091, "symmetry": "A1 (∥ c)", "relative_intensity": 0, "raman_active": true, "kinetic_energy": "O 100%", "motion": "stretches C–O symmetrically"}, {"frequency_cm-1": 1094, "symmetry": "B2 (∥ b)", "relative_intensity": 0, "raman_active": true, "kinetic_energy": "O 99%", "motion": "stretches C–O symmetrically"}, {"frequency_cm-1": 1458, "symmetry": "A1 (∥ c)", "relative_intensity": 14, "raman_active": true, "kinetic_energy": "C 74%, O 25%", "motion": "stretches C–O antisymmetrically"}, {"frequency_cm-1": 1466, "symmetry": "B2 (∥ b)", "relative_intensity": 100, "raman_active": true, "kinetic_energy": "C 75%, O 25%", "motion": "stretches C–O antisymmetrically"}, {"frequency_cm-1": 1501, "symmetry": "A1 (∥ c)", "relative_intensity": 37, "raman_active": true, "kinetic_energy": "C 73%, O 26%", "motion": "stretches C–O antisymmetrically"}, {"frequency_cm-1": 1554, "symmetry": "B2 (∥ b)", "relative_intensity": 2, "raman_active": true, "kinetic_energy": "C 71%, O 28%", "motion": "stretches C–O antisymmetrically"}, {"frequency_cm-1": 3463, "symmetry": "A1 (∥ c)", "relative_intensity": 84, "raman_active": true, "kinetic_energy": "H 94%", "motion": "stretches O–H"}, {"frequency_cm-1": 3504, "symmetry": "B2 (∥ b)", "relative_intensity": 16, "raman_active": true, "kinetic_energy": "H 94%", "motion": "stretches O–H"}]}, "ground_state": {"method": "r²SCAN", "program": "dft", "energy_above_hull_meV_per_atom": 0, "magnetic_order": "none"}, "notes_on_the_results": {"notes": ["The second strongest line, at 3463 cm⁻¹, is 84% as strong as the strongest, so a small error could make them change places.", "The Born charges, as means over directions and each element's atoms, are 1.06 for Li, 2.03 for Zn, 0.60 for H, 1.97 for C and −1.41 for O. A line's dipole needn't follow from the mean Born charges, since their principal values run from 1.53 to 2.48 for Zn, from 0.24 to 1.22 for H, from 0.41 to 3.23 for C and from −2.55 to −0.57 for O."]}, "run_times": {"this_property": ["r²SCAN DFPT Γ-point phonons, permittivity and Born charges with their ground state (16 atoms, 60 k-points, further k-points of its own for the field's response): 35 s on 16 vCPUs (AMD EPYC)."]}}